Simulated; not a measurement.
{"formula": "Ca8PdPt5", "space_group": "I-4", "property": "Bader charges", "method": {"name": "r²SCAN, with Bader's analysis of the density", "program": "our DFT code", "known_error": "In our tests on over 100 crystals, our DFT code's and VASP's mean charges of an element differed by 0.01 e in the median, and by about 0.3 e at most, in perchlorates, where our DFT code's match a calculation with all the electrons."}, "notes": ["A Bader charge is not an oxidation state: in a salt it's usually smaller, and in an alloy it also counts how the atoms share the space.", "Our own script averages the atoms' charges, and gives any maximum of the density on a bond between two like atoms of a non-metal or metalloid to those atoms.", "Electrons between the atoms, as in an electride, count as an atom's unless the density has a maximum there.", "The values leave out spin–orbit coupling."], "structure": {"cell": {"a": 8.725, "c": 8.755}, "sites": [["Ca", "8g", 0.0691, 0.3214, 0.9466], ["Ca", "8g", 0.0715, 0.1817, 0.3107], ["Pd", "2a", 0, 0, 0], ["Pt", "2c", 0, 0.5, 0.25], ["Pt", "8g", 0.1275, 0.2501, 0.629]], "relaxed_in": "r²SCAN", "starting_structure": "a calculated one from the Alexandria database"}, "values": {"mean_charges_e": {"Ca": 1.34, "Pd": -1.56, "Pt": -1.83}, "mean_basin_volumes_Å3": {"Ca": 14.0, "Pd": 35.3, "Pt": 37.2}}, "ground_state": {"method": "r²SCAN", "program": "our DFT code", "energy_above_hull_meV_per_atom": 66, "magnetic_order": "none"}, "run_times": {"this_property": ["Our DFT code, r²SCAN single point with Bader charges (14 atoms, 256 k-points): 21 s on 16 vCPUs (Intel Xeon)."]}}